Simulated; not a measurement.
{"formula": "FeTa3S6", "space_group": "P6_322", "property": "phonon-limited electrical resistivity", "method": {"name": "An attempt at harmonic phonons and their coupling to each spin's electrons by linear response in PBEsol, without spin–orbit coupling", "program": "dft", "known_error": "It leaves out magnons and disorder of the spins, and in our tests it gave 0.24 to 0.79 times the measured resistivities of seven magnets that are ordered at 300 K, and Fe's current a polarisation of 21%, against 77% measured in a film (arXiv:2412.20531)."}, "notes": ["It's in PBEsol since we don't run r²SCAN's linear response on magnets.", "The remaining notes are on the crystal's structure and ground state.", "Without a U, r²SCAN can turn an insulating sulfide or selenide with moments into a metal, as r²SCAN did GaV₄S₈ in our tests, though most such metals had no gap in HSE06 either.", "r²SCAN can give a metal moments that are too large, or that the real one lacks, and can choose the wrong order."], "caution": "Some of these results are doubtful; see the notes after them.", "structure": {"cell": {"a": 5.769, "c": 12.318}, "sites": [["Fe", "2c", "1/3", "2/3", 0.25], ["Ta", "2a", 0, 0, 0], ["Ta", "4f", "1/3", "2/3", 0.5018], ["S", "12i", 0, 0.3324, 0.3732]], "relaxed_in": "r²SCAN", "starting_structure": "a calculated one from the Materials Project"}, "values": {"resistivity_300K_microohm_cm": null}, "measured": ["The measured Curie temperature is 37 K, from the magnetisation's temperature dependence, on a single crystal (Miao et al., Frontiers in Physics, 2022)."], "ground_state": {"method": "r²SCAN", "program": "dft", "energy_above_hull_meV_per_atom": 0, "magnetic_order": "antiferromagnetic"}, "notes_on_the_results": {"notes": ["No value is given. PBEsol loses or turns 85% of its moments, so the response would be of another state than the ground state's. Either state may be the real one.", "Its moments change by 100% with the smearing and k-points of the linear response, so they are too fragile for it.", "The run wasn't on the structure given, but on the one to which it relaxes again in PBEsol.", "The remaining notes are on the crystal's structure and ground state.", "A non-collinear magnetic order, of which none was calculated, is likely to be lower.", "In its magnetic order, a distortion shifts atoms by up to 0.01 Å, which is averaged out in the structure that is given."]}, "run_times": {"this_property": ["PBEsol single point (40 atoms, 16 k-points, spin-polarised): 33 s on 4 vCPUs (AMD EPYC).", "PBEsol single point (40 atoms, 144 k-points, spin-polarised): 36 s on 16 vCPUs (AMD EPYC).", "PBEsol relaxation, 2 runs (40 atoms, 60 k-points, spin-polarised): 31 s (2 steps) and 64 s (8 steps) on 16 vCPUs.", "PBEsol DFPT electron–phonon coupling with its ground state and Boltzmann resistivity, out of memory (40 atoms, 54 k-points, 2-point q-mesh, spin-polarised): 8.2 h on 60 vCPUs (Intel Xeon).", "Together these used 494 vCPU-hours."]}}